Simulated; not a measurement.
{"formula": "Sr2Cu3O2Se2", "space_group": "I4/mmm", "property": "plasma frequency and Fermi velocity", "method": {"name": "r²SCAN", "program": "The DFT code and BoltzTraP2 26.3.1", "known_error": "In our tests on 28 metals, its plasma frequencies missed the measured ones by 13% in the median and were mostly too high, most of all in the magnets Fe and FeSn, at 1.7 and 2.6 times the measured."}, "notes": ["BoltzTraP2 interpolated the bands from 335 irreducible k-points. The sums over the Fermi surface are at 300 K, without spin–orbit coupling. The plasma frequency is Drude's, unscreened. All electrons are taken to have one mean free path λ, which isn't calculated. Correlations that make electrons heavier are left out.", "These are the figures of the magnetic order that is given, and can change much with that order."], "caution": "Some of these results are doubtful; see the notes after them.", "structure": {"cell": {"a": 3.968, "c": 19.05}, "sites": [["Sr", "4e", 0, 0, 0.4133], ["Cu", "2a", 0, 0, 0], ["Cu", "4d", 0, 0.5, 0.25], ["O", "4c", 0, 0.5, 0], ["Se", "4e", 0, 0, 0.1706]], "relaxed_in": "r²SCAN", "starting_structure": "a calculated one from the Alexandria database"}, "values": {"plasma_frequency_eV": 1.26, "rms_fermi_velocity_1e5_m_per_s": 2.11, "resistivity_times_mean_free_path_1e-16_ohm_m2": 72.1, "lowest_plasma_frequency_eV": 0.13, "highest_plasma_frequency_eV": 1.54, "resistivity_times_mean_free_path_along_best_axis_1e-16_ohm_m2": 48.3, "resistivity_times_mean_free_path_along_worst_axis_1e-16_ohm_m2": null}, "ground_state": {"method": "r²SCAN", "program": "dft", "energy_above_hull_meV_per_atom": 0, "magnetic_order": "antiferromagnetic"}, "notes_on_the_results": {"notes": ["The plasma frequency is 1.54 eV in the ab plane and 0.13 along c, with a root mean square of 1.26. On their own k-mesh, these sums have 0.23 states per eV and atom at the Fermi level.", "The resistivity times λ is 48.3 × 10⁻¹⁶ Ω m² in the ab plane and 4900 along c, with a harmonic mean of 72.1. A product of over 999 isn't given as a value, since it is only rough, and the k-mesh's noise can make it far too low.", "A plasma frequency under 0.2 eV may be mostly the k-mesh's noise.", "In this method it has few carriers, whose number rests on a slight overlap of the bands, so these figures are only rough.", "The remaining notes are on the crystal's structure and ground state.", "Only some starts reach its moments, and DFT often gives such a metal moments that the real one lacks, so this one's may not be real."]}, "run_times": {"this_property": ["r²SCAN single point with band energies, 5 runs (18 atoms, 336 k-points, spin-polarised): from 53 s (bands at 56 k-points) to 1.7 min (bands at 320 k-points) on 16 vCPUs, summing to 6.2 min.", "BoltzTraP2, band interpolation and Boltzmann transport, 3 runs (18 atoms, 10 bands): from 2 s (56 irreducible k-points) to 3 s (335 irreducible k-points) on 4 vCPUs (Intel Xeon), summing to 7 s.", "Together these used 99 vCPU-minutes."]}}